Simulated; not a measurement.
{"formula": "La2MgS4", "space_group": "I-42d", "property": "band gap", "method": {"name": "HSE06, without phonons or spin–orbit coupling, but for the values that name the coupling", "program": "dft", "known_error": "In our tests on 150 semiconductors to which it gave 1 to 4 eV, HSE06 missed the measured gap by 0.3 eV on average, and was up to about 1 eV too narrow in ionic ones."}, "notes": ["HSE06's band edges were sought on its k-mesh, at points where the ground state's bands lie at or near their edges, and where its own levels pointed to a narrower gap. So a place that symmetry doesn't fix is usually taken from those bands, and is only rough.", "Coordinates of k are in the reciprocal axes of the conventional cell."], "caution": "The crystal's structure or ground state is in some doubt; see the notes after the results.", "structure": {"cell": {"a": 8.473, "c": 9.023}, "sites": [["La", "8d", 0.3637, 0.25, 0.125], ["Mg", "4a", 0, 0, 0], ["S", "16e", 0.0673, 0.2044, 0.3103]], "relaxed_in": "r²SCAN", "starting_structure": "a calculated one from the Alexandria database"}, "values": {"band_gap_eV": 2.98, "gap_type": "indirect, but nearly direct", "valence_top_at": "Γ", "conduction_bottom_at": "near k = (0, 0, 0.15)", "least_direct_gap_eV": 3.0, "least_direct_gap_at": "near k = (0, 0, 0.15)", "band_gap_with_spin_orbit_eV": 2.93}, "ground_state": {"method": "r²SCAN", "program": "dft", "energy_above_hull_meV_per_atom": 99, "band_gap_eV": 2.52, "magnetic_order": "none"}, "notes_on_the_results": {"notes": ["At their nearest, the two edges' k-points lie 0.11 Å⁻¹ apart.", "The gap with spin–orbit coupling is HSE06's, less the 0.05 eV that the coupling takes from the gap in r²SCAN on this structure.", "The remaining notes are on the crystal's structure and ground state.", "Another structure of this formula, one from the Materials Project in space group Pnma, lies 31 meV per atom below the crystal."]}, "run_times": {"this_property": ["HSE06 single point with band energies (14 atoms, 3×3×3 k-mesh, bands at 4 k-points): 28 s on 16 vCPUs (Intel Xeon).", "r²SCAN+SOC single point with band energies (14 atoms, 3×3×3 k-mesh, with a search for the band edges over many further k-points): 58 s on 16 vCPUs (Intel Xeon).", "Together these used 23 vCPU-minutes.", "Of these, the runs added for a study of the band edges with spin–orbit coupling (methods run: r²SCAN+SOC) used 15 vCPU-minutes.", "A calculation may also rest on runs that weren't added for it."]}}